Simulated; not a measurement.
{"material": "amorphous As₁₉Ge₁₁Se₇₀", "nominal_atomic_percent": {"As": 19.0, "Ge": 11.0, "Se": 70.0}, "how_its_cells_were_made": "A learned potential (a NEP) cooled 6 melts of about 100 atoms (starting temperature 1200 K) at 0.7 K/ps, under 0.3 GPa, and another, PET-MAD, annealed them. VASP, in r²SCAN+rVV10 without spin, then relaxed each glass's atoms and volume at 0 K. The melts were cooled under a load, which was chosen to bring six trial glasses near their measured densities. So fast a quench leaves more disorder than a real glass has, and the composition may really crystallise or unmix.", "cell": "Number 3 of 6. One cell's values scatter about the glass's.", "atoms_in_the_cell": {"As": 18, "Ge": 11, "Se": 68}, "structure": {"method": "A learned potential's quench, last relaxed in r²SCAN+rVV10 by our DFT code.", "cubic_cell_side_angstrom": 14.26, "positions_angstrom": {"As": [[9.31, 3.42, 1.27], [9.97, 0.31, 10.78], [8.44, 6.93, 12.74], [12.12, 1.7, 13.55], [2.95, 11.0, 11.43], [5.42, 4.08, 11.36], [8.37, 5.11, 5.71], [13.94, 1.92, 2.32], [3.56, 12.33, 4.63], [7.44, 13.8, 13.19], [4.3, 13.12, 9.4], [8.3, 11.02, 2.49], [12.53, 10.91, 5.1], [14.14, 0.25, 9.2], [14.18, 11.75, 13.03], [8.23, 8.74, 7.26], [7.76, 6.25, 9.54], [1.41, 8.11, 3.75]], "Ge": [[12.18, 14.08, 4.57], [12.11, 11.82, 9.98], [0.02, 6.11, 7.02], [2.48, 4.19, 5.13], [6.06, 12.16, 6.68], [10.48, 2.48, 6.5], [2.83, 5.05, 13.73], [4.15, 3.26, 2.72], [12.69, 8.19, 9.17], [7.61, 7.89, 3.67], [1.52, 8.36, 13.13]], "Se": [[8.62, 1.26, 5.65], [3.43, 9.76, 13.43], [13.28, 7.73, 3.38], [6.08, 14.06, 8.13], [12.33, 9.84, 2.92], [9.88, 2.65, 13.34], [11.75, 0.96, 2.55], [9.8, 11.42, 0.64], [6.44, 11.68, 13.63], [0.14, 4.83, 4.98], [6.98, 3.46, 0.54], [2.85, 13.37, 12.31], [0.96, 0.16, 1.14], [0.09, 12.09, 9.21], [1.63, 6.73, 0.61], [6.32, 12.16, 1.66], [13.83, 12.53, 1.04], [3.99, 5.41, 3.76], [7.96, 11.12, 7.6], [10.68, 7.79, 12.53], [9.46, 13.7, 0.34], [4.78, 0.08, 11.41], [11.94, 12.26, 12.31], [1.45, 9.13, 5.92], [11.66, 6.03, 13.82], [12.21, 6.15, 10.29], [10.15, 3.37, 8.7], [12.72, 2.42, 11.35], [1.16, 2.5, 7.34], [1.6, 4.49, 11.8], [5.08, 10.98, 10.35], [14.11, 12.73, 4.6], [12.54, 7.68, 6.85], [5.54, 5.34, 9.3], [2.87, 3.04, 0.72], [8.22, 12.97, 11.07], [10.58, 12.39, 4.94], [10.14, 5.77, 1.33], [5.87, 13.12, 4.51], [9.37, 8.53, 5.16], [13.75, 4.8, 8.96], [0.5, 9.18, 9.8], [4.89, 5.87, 12.9], [8.61, 4.92, 11.38], [2.01, 0.41, 8.07], [3.64, 10.81, 2.73], [13.28, 3.4, 0.53], [13.7, 9.44, 13.58], [7.97, 8.83, 1.55], [0.4, 1.02, 11.43], [2.95, 4.03, 7.47], [5.63, 8.81, 4.61], [2.17, 7.21, 7.09], [2.86, 2.0, 4.28], [10.97, 9.81, 9.39], [10.83, 13.45, 8.83], [7.44, 8.21, 10.96], [10.55, 4.36, 5.08], [1.34, 10.25, 2.67], [3.99, 11.03, 6.69], [7.6, 5.53, 3.44], [6.23, 2.17, 2.38], [12.54, 1.36, 6.32], [6.06, 7.85, 6.71], [1.49, 7.36, 10.94], [7.17, 3.01, 6.2], [3.24, 2.98, 11.07], [8.58, 1.82, 9.49]]}}, "density": {"method": "The volume that VASP's r²SCAN+rVV10 gave after the learned potential's quench.", "known_error": "It was about 4% under the measured density in 32 chalcogenide glasses and films.", "g_per_cm3": 4.3}, "thermal_conductivity": {"method": "Calculated by the harmonic theory of Allen and Feldman, in r²SCAN+rVV10 without spin, by our plane-wave PAW DFT code. That relaxed the cell's atoms again at its volume, to 0.003 eV/Å, and found its force constants by perturbation theory, at 300 eV and Γ. They were interpolated to 4×4×4 wavevectors, with the long-ranged forces of the Born charges. A mode's diffusivity sums its couplings to the others by the heat flux, and we gave that sum's delta function a Gaussian's standard deviation of 0.4 meV, which is four spacings of the lower half of the modes. The modes have Bose–Einstein statistics, and the structure is frozen at every temperature. Anharmonicity, the long free paths of sound waves, any electrons' heat and a film's interfaces are left out.", "known_error": "It usually reads low, and it failed its check on changes. For about 35 chalcogenide glasses and films at room temperature, it gave a median of about 0.75 of the measured value, and 0.6 to 1.15 for eight in ten. Most bulk selenides read about 0.7, as did Ge₂Sb₂Te₅, the best-measured film, while one laboratory's films and two Te-rich glasses mostly read high. It followed the changes among bulk Ge–Ga–Se glasses, but among like tellurides it did worse than assuming none. Other temperatures are unchecked, and many such glasses soften or crystallise below 600 K.", "at_300_k_w_per_m_k": 0.143, "along_x_y_and_z_at_300_k_w_per_m_k": [0.122, 0.148, 0.16], "by_temperature_w_per_m_k": {"100 K": 0.129, "150 K": 0.137, "200 K": 0.14, "250 K": 0.142, "300 K": 0.143, "400 K": 0.144, "500 K": 0.145, "600 K": 0.145}}, "dielectric_response": {"method": "Perturbation theory in r²SCAN+rVV10 by our DFT code, on one shifted k-point, with the ions' part from the harmonic modes at Γ. One soft mode can dominate that part in a cell.", "known_error": "These weren't checked against measurements, and defect levels in a quenched cell's gap can inflate them. In 99 chalcogenide cells the electronic constant was a median 6% above that of a method in VASP, and the static one 9%.", "electronic_dielectric_constant": 7.08, "static_dielectric_constant": 9.3, "mean_born_charges_e": {"As": 1.55, "Ge": 2.51, "Se": -0.81}}, "run_times": ["r²SCAN+rVV10 relaxation, perturbation theory with a field and Allen–Feldman sums in our DFT code (97 atoms): 1,077 s on 16 vCPUs (AMD EPYC)."]}